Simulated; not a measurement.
{"formula": "RbMnW2O8", "space_group": "C2/m", "property": "refractive index and optical absorption", "method": {"name": "r²SCAN+U by independent particles, moved to HSE06's gap, without excitons, local fields, phonons or spin–orbit coupling", "program": "dft", "known_error": "We have no test on magnets, and in our tests on 54 other crystals with direct gaps over 1.2 eV, it missed the refractive index measured below the gap by 3% on average."}, "notes": ["In a magnet one shift for all transitions is crude, and those within an ion's own shell, which colour many such crystals, are missing. If p, d or f levels of W form a band edge, spin–orbit coupling mixes them, which can brighten a weak or forbidden transition, though not one that parity forbids, and can shrink the spread between polarisations.", "The onsets share the error of HSE06's gap. In our tests on 44 magnetic insulators of 3d metals, HSE06 missed the measured gap, mostly an edge of absorption, by 0.7 eV on average, and was usually too wide.", "The remaining notes are on the crystal's structure and ground state.", "In our tests on oxides, the gap in r²SCAN with a U missed measured ones by 0.5 eV on average, and was about as often too wide as too narrow.", "r²SCAN+U can choose the wrong magnetic order, or give one to a crystal that really has none."], "caution": "Some of these results are doubtful; see the notes after them.", "structure": {"cell": {"a": 10.09, "b": 5.652, "c": 7.447, "beta": 93.13}, "sites": [["Rb", "2a", 0, 0, 0], ["Mn", "2c", 0, 0, 0.5], ["W", "4i", 0.3395, 0, 0.2675], ["O", "4i", 0.177, 0, 0.3431], ["O", "4i", 0.33, 0, 0.0335], ["O", "8j", 0.072, 0.2369, 0.6598]], "relaxed_in": "r²SCAN+U (U = 1.7 eV on Mn and 3 eV on W)", "starting_structure": "a calculated one from the Open Quantum Materials Database"}, "values": {"refractive_index_at_long_wavelengths": 1.79, "electronic_permittivity": 3.22, "refractive_index_at_589_nm": 1.83, "refractive_index_at_589_nm_by_polarisation": {"at 32° from a": 1.8, "at 8° from b": 1.84, "at 36° from c": 1.85}, "birefringence_at_long_wavelengths": 0.041, "birefringence_at_589_nm": 0.046, "abbe_number": 32, "onset_of_direct_absorption_at_1_per_μm_eV": 4.29, "onset_above_band_gap_eV": 0.82, "onset_of_direct_absorption_at_10_per_μm_eV": 4.65, "direct_absorption_at_589_nm_per_μm": 0, "efficiency_of_an_ideal_solar_cell_0.5_μm_thick_by_direct_absorption_percent": 0.4}, "ground_state": {"method": "r²SCAN+U", "program": "dft", "energy_above_hull_meV_per_atom": 58, "magnetic_order": "antiferromagnetic"}, "notes_on_the_results": {"notes": ["Every transition is moved up by 1.53 eV, which makes the least direct gap 3.47 eV, as in HSE06. That is also its band gap.", "The transition across r²SCAN+U's least direct gap is forbidden or nearly so: its Kane energy 2|p|²/m is under 0.01 eV. No transition at that point up to 3.0 eV higher has a mean Kane energy of 1 eV.", "Direct absorption that is under 1 per μm, but can still matter in a thick piece, begins at the least direct gap of 3.47 eV.", "Some polarisation reaches 1 per μm at 3.48 eV, but from 3.66 to 4.26 eV none does, and only at 5.32 eV do they all. The first polarisation lies at 40° from a and the last at 17° from c, 82° apart. In between, the strongest absorption falls back to 0.00 per μm, at 3.82 eV.", "Up to 10 eV, the mean ε₂, smoothed by 0.1 eV, has peaks of 0.71 at 4.7 eV, 0.94 at 5.5 eV, 2.5 at 6.8 eV and 5.2 at 7.8 eV.", "A weaker band lies below the main absorption, and the onset at 1 per μm may be either's."]}, "run_times": {"this_property": ["HSE06 single point with band energies (24 atoms, 24 k-points, bands at 4 k-points, spin-polarised): 64 s on 32 vCPUs (Intel Xeon).", "r²SCAN+U single point with independent-particle optics (24 atoms, 90 k-points, 215 bands, k·p interpolation between the k-points, spin-polarised): 4.3 min on 16 vCPUs (Intel Xeon).", "r²SCAN+U single point with independent-particle optics (24 atoms, 90 k-points, 1 k-point for the optics, 67 empty bands, spin-polarised): 2.2 min on 16 vCPUs (Intel Xeon).", "Together these used 2.3 vCPU-hours."]}}